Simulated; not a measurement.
{"formula": "LiBC4O8", "space_group": "Pnma", "property": "effective masses", "method": {"name": "r²SCAN without spin–orbit coupling or phonons, as the bare bands' conductivity masses, averaged over each edge's carriers at 300 K", "program": "The DFT code and BoltzTraP2 26.3.1"}, "notes": ["A carrier's mass is the harmonic mean over directions.", "The distance to the next band is the least at one k-point, among the states within 0.1 eV of the edge.", "Coordinates of k are in the reciprocal axes of the conventional cell.", "The remaining notes are on the crystal's structure and ground state.", "The gap in r²SCAN is typically 20 to 30% too narrow, by our tests."], "caution": "Some of these results are doubtful; see the notes after them.", "values": {"electron_mass_mₑ": 6.5, "electron_masses_by_direction_mₑ": {"along a": 4.4, "along b": 5.1, "along c": 28}, "electron_density_of_states_mass_mₑ": 7.2, "effective_density_of_conduction_states_at_300_K_per_cm3": 4.8e+20, "conduction_bottom_at": "near k = (0, 0.43, 0)", "distance_to_the_next_conduction_band_eV": 0.0, "hole_mass_mₑ": 14, "hole_masses_by_direction_mₑ": {"along b": 11, "along a": 11, "along c": 42}, "hole_density_of_states_mass_mₑ": 13, "effective_density_of_valence_states_at_300_K_per_cm3": 1.2e+21, "valence_top_at": "Γ", "distance_to_the_next_valence_band_eV": 0.0}, "structure": {"cell": {"a": 6.428, "b": 7.476, "c": 13.188}, "sites": [["Li", "4c", 0.0213, 0.25, 0.1817], ["B", "4c", 0.0927, 0.25, 0.5414], ["C", "4c", 0.2607, 0.25, 0.0178], ["C", "4c", 0.4117, 0.25, 0.1069], ["C", "8d", 0.1477, 0.6466, 0.1446], ["O", "4c", 0.0732, 0.25, 0.0276], ["O", "4c", 0.1013, 0.25, 0.428], ["O", "4c", 0.3557, 0.25, 0.1948], ["O", "4c", 0.368, 0.25, 0.934], ["O", "8d", 0.0311, 0.5485, 0.1891], ["O", "8d", 0.1985, 0.0949, 0.584]], "relaxed_in": "r²SCAN", "starting_structure": "a measured one from the Crystallography Open Database"}, "ground_state": {"method": "r²SCAN", "program": "dft", "energy_above_hull_meV_per_atom": 115, "magnetic_order": "none"}, "notes_on_the_results": {"notes": ["Two bands meet at the valence top, to within 5 meV."], "on_the_method": {"known_error": "We have no test on bands as narrow as its electrons' and holes', whose masses depend strongly on the functional, and whose real carriers often hop as small polarons."}}, "run_times": {"this_property": ["r²SCAN single point with band energies, 6 runs (56 atoms, 18 k-points): from 8 s (bands at 1 k-point) to 75 s (bands at 320 k-points) on 16 vCPUs (AMD EPYC), summing to 4.0 min.", "BoltzTraP2, band interpolation and Boltzmann transport (56 atoms, 16 bands, 134 irreducible k-points): 4 s on 4 vCPUs (Intel Xeon).", "Together these used 63 vCPU-minutes."]}}